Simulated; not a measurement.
{"formula": "URu2Si2", "space_group": "I4/mmm", "property": "a calculation that gave no result", "of": "the optical frequencies, with the atoms that move in each", "method": {"name": "lattice dynamics at Γ, starting from the crystal as relaxed in HSE06+D3", "program": "our DFT code", "in_general": "The harmonic frequencies at the zone centre of the primitive cell are calculated in the ground state's own method and magnetic order, for a metal or an insulator. They leave out the longitudinal shift, anharmonicity and the rest of the zone, so they can't show that a crystal is stable. Against 15 or more crystals' measurements, r²SCAN's and HSE06's highest frequency was typically 2 or 3% off, more if soft. Our DFT code gives the force constants, or VASP the forces on displaced atoms, from which our own scripts take them. The scripts impose the crystal's symmetry and the acoustic sum rule, and find the modes."}, "notes": ["Its times may leave out other runs that it had begun."], "structure": {"cell": {"a": 4.104, "c": 9.369}, "sites": [["U", "2a", 0, 0, 0], ["Ru", "4d", 0, 0.5, 0.25], ["Si", "4e", 0, 0, 0.3699]], "relaxed_in": "HSE06+D3", "starting_structure": "a measured one from the Crystallography Open Database"}, "notes_on_the_results": {"notes": ["It was stopped before it finished."]}, "run_times": {"this_calculation": ["Our DFT code, HSE06+D3 finite-difference Γ-point phonons with their ground state, unfinished (5 atoms, 1,176 k-points, spin-polarised): 10 h on 32 vCPUs (AMD EPYC)."]}}